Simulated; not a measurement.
{"property": "segregation of a dopant, solute or vacancy to a planar fault", "host": "Ru", "host_structure": "fcc", "fault": "intrinsic stacking fault on (1 1 1)", "guest": "Co on a site of Ru", "series": ["Guests on sites of Ru at the intrinsic stacking fault on (1 1 1) in fcc Ru"], "definition": "A segregation energy is that of the cell with the guest at a site, less that with it at the reference, 12.0 Å from the fault's middle. A negative one means that the fault binds the guest.", "method": "r²SCAN, with plane waves and PAW, in a fixed periodic cell of 132 sites, in which the faults lie 24 Å apart and the guest 9.3 Å from its images. The learned potential PET-MAD, which knows no charge, relaxed 15 starts, with the guest or its neighbours pushed off each site. r²SCAN relaxed every atom, from each ideal site, keeping each start's symmetry. The plane waves faded out smoothly about a cutoff of 510 eV, with Gaussian smearing of 0.2 eV, and energies are taken to zero width. It was relaxed on 4×4×1 k-points, and its energy is on 7×7×2. The DFT code's search for lower electronic states ran on each final structure, on the coarser mesh, and included magnetic ones. PBEsol and RPBE repeated the main sites as single points on r²SCAN's structures, at 390 and 390 eV. The structures were scaled by 0.996 for PBEsol and 1.012 for RPBE, which brings the pure host to that functional's own volume. There is no spin–orbit coupling, and no vibration or temperature. Neighbours are listed out to 3.27 Å, or to 1.22 times the nearest one's distance if that is more.", "known_errors": "No segregation energy has been checked directly. The changes that they imply in an intrinsic fault's energy missed their check against four measured alloys of Cu and Ag, with 5 to 10% of solute: all fell, as measured, but the median error was 75% (8 mJ/m²), and the three of Cu fell too far. Wider or longer cells, or denser k-meshes, moved the energies of ten substitutional solutes in nonmagnetic elemental metals by 0.005 eV (5%) on average, and at most by 0.02. Larger cells weren't tried in compounds. A search with three times the starts and no symmetry changed one of 13 cases drawn at random, none of them an interstitial, by over 0.01 eV. That was Ni in TiN, by 0.06, which can leave its site in several directions. A metal's expansion is an estimate, corrected by the finer mesh's stress and a guessed stiffness, and can differ by 0.05 Å from its relaxed structure's.", "doubts": ["Some of these results are doubtful; see the notes after them."], "segregation_energy_on_the_site_nearest_the_fault's_middle_eV": {"r2SCAN": 0.098, "PBEsol": 0.063, "RPBE": 0.077}, "agreement": "The methods agree on the sign. They span 0.035, or 44% of their mean size.", "lowest_site_near_the_fault": {"height_ang": -5.42, "segregation_energy_eV": {"r2SCAN": -0.026, "PBEsol": -0.011, "RPBE": -0.015}}, "sites": [{"height_ang": -1.05, "segregation_energy_eV": {"r2SCAN": 0.098, "PBEsol": 0.063, "RPBE": 0.077}, "r2SCAN": {"without_the_guest": {"stacking": "hexagonal", "neighbours_ang": "3 Ru at 2.613, 3 Ru at 2.658, 6 Ru at 2.677", "bader_charge_e": 0.01}, "neighbours_ang": "3 Ru at 2.602, 3 Ru at 2.652, 6 Ru at 2.660", "move_off_the_site_ang": 0.0, "bader_charge_e": 0.19, "moment_muB": 1.55, "segregation_on_the_coarser_mesh_eV": 0.099}}, {"height_ang": -3.22, "segregation_energy_eV": {"r2SCAN": 0.026, "PBEsol": 0.02, "RPBE": 0.02}, "r2SCAN": {"without_the_guest": {"stacking": "cubic", "neighbours_ang": "3 Ru at 2.658, 6 Ru at 2.677, 3 Ru at 2.695", "bader_charge_e": -0.01}, "neighbours_ang": "3 Ru at 2.642, 9 Ru at 2.672", "move_off_the_site_ang": 0.0, "bader_charge_e": 0.2, "moment_muB": 1.65, "segregation_on_the_coarser_mesh_eV": 0.045}}, {"height_ang": -5.42, "segregation_energy_eV": {"r2SCAN": -0.026, "PBEsol": -0.011, "RPBE": -0.015}, "r2SCAN": {"without_the_guest": {"stacking": "cubic", "neighbours_ang": "3 Ru at 2.666, 6 Ru at 2.677, 3 Ru at 2.695", "bader_charge_e": 0.0}, "neighbours_ang": "3 Ru at 2.660, 6 Ru at 2.673, 3 Ru at 2.682", "move_off_the_site_ang": 0.01, "bader_charge_e": 0.23, "moment_muB": 1.77, "segregation_on_the_coarser_mesh_eV": -0.017}}, {"height_ang": -9.79, "segregation_energy_eV": {"r2SCAN": 0.0}, "r2SCAN": {"without_the_guest": {"stacking": "cubic", "neighbours_ang": "9 Ru at 2.677, 3 Ru at 2.682", "bader_charge_e": 0.0}, "neighbours_ang": "6 Ru at 2.667, 6 Ru at 2.672", "move_off_the_site_ang": 0.0, "bader_charge_e": 0.22, "moment_muB": 1.73, "segregation_on_the_coarser_mesh_eV": -0.023}}, {"height_ang": -11.97, "role": "the reference", "stands_at_eV": 0.0, "r2SCAN": {"without_the_guest": {"stacking": "cubic", "neighbours_ang": "12 Ru at 2.677", "bader_charge_e": 0.0}, "neighbours_ang": "6 Ru at 2.664, 6 Ru at 2.671", "move_off_the_site_ang": 0.0, "bader_charge_e": 0.22, "moment_muB": 1.71}}], "change_in_the_fault's_energy_for_each_percent_of_those_sites_mJ_per_m2": {"about": "It's an estimate for dilute guests spread at random, with no segregation. One part sums the energies on the 6 atomic planes of Ru nearest the fault, and is uncertain by about 0.8, from the reference alone. The other is from the fault's own stress, as each per cent changes the lattice by −0.054%, taken as alike along all axes.", "r2SCAN": 8.8, "its_parts": {"from_the_sites": 5.1, "from_the_lattice": 3.8}}, "relaxation_volume_at_the_reference_from_the_cell's_pressure_r2SCAN_ang3": -2.2, "clean_fault_r2SCAN": {"energy_mJ_per_m2": -611, "expansion_along_the_normal_ang": -0.1, "volume_for_each_site_ang3": 13.51}, "perfect_crystal_r2SCAN": {"space_group": "Fm-3m (225)", "unstrained_cell_to_which_the_indices_refer": {"a_ang": 3.786, "b_ang": 3.786, "c_ang": 3.786, "alpha": 90.0, "beta": 90.0, "gamma": 90.0}, "bulk_modulus_at_fixed_shape_and_sites_GPa": 332}, "structures_r2SCAN": {"about": "The atoms are those nearest the guest, in Å from it, with z along the fault's normal.", "cell_ang": [[8.031, -4.636, 0.0], [0.0, 9.273, 0.0], [0.0, 0.0, 23.945]], "at_a_height_of_-1.05_ang": ["Co 0.000 0.000 0.000", "Ru 1.320 0.762 2.108", "Ru 0.000 -1.524 2.108", "Ru -1.320 0.762 2.108", "Ru 1.335 0.771 -2.158", "Ru 0.000 -1.541 -2.158", "Ru -1.335 0.771 -2.158", "Ru 1.328 2.304 0.003", "Ru 2.660 -0.003 0.003", "Ru -1.332 -2.302 0.003", "Ru 1.332 -2.302 0.003", "Ru -2.660 -0.003 0.003", "Ru -1.328 2.304 0.003", "Ru -2.676 -1.545 2.108", "Ru 2.676 -1.545 2.108", "Ru 0.000 3.090 2.108", "Ru -2.676 -1.545 -2.154", "Ru 2.676 -1.545 -2.154", "Ru 0.000 3.090 -2.154", "Ru 0.000 0.000 4.271", "Ru 2.676 3.090 2.107", "Ru 4.014 0.772 2.107", "Ru -1.338 -3.863 2.107", "Ru 1.338 -3.863 2.107", "Ru -4.014 0.772 2.107", "Ru -2.676 3.090 2.107", "Ru 2.676 3.089 -2.155", "Ru 4.013 0.773 -2.155", "Ru -1.337 -3.862 -2.155", "Ru 1.337 -3.862 -2.155"], "at_the_reference": ["Co 0.000 0.000 0.000", "Ru 1.334 0.770 -2.174", "Ru -1.334 -0.770 2.174", "Ru 1.334 -0.770 2.174", "Ru 0.000 -1.540 -2.174", "Ru 0.000 1.540 2.174", "Ru -1.334 0.770 -2.174", "Ru 1.335 2.313 0.000", "Ru 2.671 0.000 0.000", "Ru -1.335 -2.313 0.000", "Ru 1.335 -2.313 0.000", "Ru -2.671 0.000 0.000", "Ru -1.335 2.313 0.000", "Ru 2.674 1.544 2.180", "Ru -2.674 -1.544 -2.180", "Ru 0.000 -3.088 2.180", "Ru 2.674 -1.544 -2.180", "Ru -2.674 1.544 2.180", "Ru 0.000 3.088 -2.180", "Ru -4.015 -0.771 2.186", "Ru 2.675 3.092 -2.186", "Ru -2.675 -3.092 2.186", "Ru 4.015 0.771 -2.186", "Ru 4.015 2.318 0.000", "Ru -1.340 -3.863 -2.186", "Ru 0.000 4.636 0.000", "Ru 2.675 -3.092 2.186", "Ru 1.340 -3.863 -2.186", "Ru 4.015 -0.771 2.186", "Ru -4.015 0.771 -2.186"]}, "notes_on_the_results": {"doubts": ["In PBEsol the largest moments at the main sites are 0, 0, 0 and 0 μB, unlike r²SCAN's, so its energies are of another magnetic state.", "In RPBE the largest moments at the main sites are 0.78, 0.43, 0.76 and 0.88 μB, unlike r²SCAN's, so its energies are of another magnetic state."]}, "run_times": ["r²SCAN relaxation of the perfect crystal, in the DFT code (1 atoms): 14 s on 8 vCPUs (AMD EPYC).", "r²SCAN relaxation of a fault, with single points of it and of the perfect crystal, in the DFT code (11 atoms): 246 s on 16 vCPUs (AMD EPYC).", "a search of a guest's sites and forms on the learned potential PET-MAD (132 atoms): 54 s on 16 vCPUs (AMD EPYC).", "r²SCAN runs of the wide cell without a guest, in the DFT code, 2 runs (132 atoms): 168 to 422 s each on 16 vCPUs (AMD EPYC, Intel Xeon).", "r²SCAN relaxation and single point of a guest at one site, in the DFT code, 5 runs (132 atoms): 1,954 to 5,469 s each on 16 vCPUs (AMD EPYC, AMD EPYC 9755, Intel Xeon).", "PBEsol search for the perfect crystal's volume, in the DFT code (1 atoms): 8 s on 8 vCPUs (AMD EPYC).", "PBEsol single points on r²SCAN's structures, in the DFT code, 4 runs (132 atoms): 960 to 1,407 s each on 16 vCPUs (AMD EPYC 9755, Intel Xeon 6975P-C).", "RPBE search for the perfect crystal's volume, in the DFT code (1 atoms): 7 s on 8 vCPUs (AMD EPYC).", "RPBE single points on r²SCAN's structures, in the DFT code, 4 runs (132 atoms): 747 to 2,667 s each on 16 vCPUs (AMD EPYC 9755, Intel Xeon 6975P-C)."]}